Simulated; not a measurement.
{"formula": "KTl2UBr8", "space_group": "P2/m", "property": "magnetic ground state among collinear orders", "method": {"name": "r²SCAN+rVV10", "program": "dft", "known_error": "On compounds of Ce, Yb and the actinides in our tests, it told rightly whether a magnet has a net moment or is an antiferromagnet in 29 of 41, and gave moments to 30 of 43 that have no magnetic order. Its competing phases and elements may have used any of our builds. Put on one zero, their energies agreed within 0.13 meV per atom in nine of ten, but about one magnetic run in fifty ended in another state."}, "notes": ["The moments are spins alone, and a site's is that within a sphere whose radius is about 0.4 of its atom's shortest bond.", "A label such as Br2 counts that element's sites, in the structure's order.", "The values with spin–orbit coupling rest on a further run, with no atom moved and the spins started along c. All the others leave it out. A small change in an actinide's spin doesn't show that the coupling matters little.", "A partly filled 5f shell has several states in r²SCAN, and a calculation can end in one that is up to 0.1 eV per atom above the lowest, with another gap and another ranking of the magnetic orders.", "The moments on uranium are the spins alone, without the orbital moment, which opposes the spin and is usually as large or larger. The real moments on uranium, and their order, may be quite different, or they may vanish.", "r²SCAN puts the filled 5f levels of uranium too high and the empty ones too low, so the real gap may be much wider than r²SCAN's, as it was by 1.5 to 2 eV in our tests of three dioxides.", "With spin–orbit coupling a gap in r²SCAN+rVV10 is usually too narrow, so it needn't be nearer the real one than the gap without."], "caution": "Some of these results are doubtful; see the notes after them.", "values": {"magnetic_order": "antiferromagnetic", "kind_of_order_is_decided_in_this_method": false, "net_moment_μB_per_formula_unit": 0.0, "site_moments_μB": {"U": [1.22, -1.22], "Br2": [0.05, -0.05], "Br3": [0.04, -0.04]}, "with_spin_orbit": {"sizes_of_spin_moments_μB": {"U": 1.11}}, "without_it_on_the_same_k_points": {"sizes_of_spin_moments_μB": {"U": 1.22}}, "list_of_orders": [{"order": "the ground state's order (spins opposed in all of the U–U pairs at 6.45 Å, none at 7.94 Å and none at 9.21 Å)", "energy_meV_per_magnetic_atom": -0.6}, {"order": "spins opposed in all of the U–U pairs at 6.45 Å, none at 7.94 Å and all at 9.21 Å", "energy_meV_per_magnetic_atom": -0.6}, {"order": "spins opposed in none of the U–U pairs at 6.45 Å, all at 7.94 Å and none at 9.21 Å", "energy_meV_per_magnetic_atom": -0.6}, {"order": "spins opposed in none of the U–U pairs at 6.45 Å, all at 7.94 Å and all at 9.21 Å", "energy_meV_per_magnetic_atom": -0.6}, {"order": "parallel spins", "energy_meV_per_magnetic_atom": 0}]}, "structure": {"cell": {"a": 6.447, "b": 9.205, "c": 7.939, "beta": 87.72}, "sites": [["K", "1a", 0, 0, 0], ["Tl", "2l", 0.5, 0.2409, 0.5], ["U", "1b", 0, 0.5, 0], ["Br", "2m", 0.2963, 0, 0.3091], ["Br", "2n", 0.193, 0.5, 0.2925], ["Br", "4o", 0.2604, 0.2927, 0.878]], "relaxed_in": "r²SCAN+rVV10", "starting_structure": "a calculated one from the Alexandria database"}, "ground_state": {"method": "r²SCAN+rVV10", "program": "dft", "energy_above_hull_meV_per_atom": 66}, "notes_on_the_results": {"notes": ["By their coarse meshes of k-points, the list's energies can be several meV off.", "The lowest orders that were compared lie within 1 meV per magnetic atom of each other, so in this method the crystal would order only below about 10 K, if at all, unless other pairs of spins couple more strongly.", "The magnetic order is undecided, since the lowest states are too close to rank with confidence. One of them has a net moment of 1.0 μB per formula unit, and the values are for another. Spins are opposed in all of the U–U pairs at 6.45 Å and in none at 7.94 Å. The spins form alternating (100) layers, 6.4 Å apart. With its spins parallel, the net moment is 1.00 μB per formula unit, which counts the spin outside the spheres too.", "This is the lowest state found from 13 collinear starts. The list's distances and energies, per U, are from rougher runs with fewer k-points, on the structure relaxed from parallel spins. With the full k-points, and relaxed only where that promised a gain, this state lies 0.6 meV per U below parallel spins. Relaxing this order promised next to no gain, so its structure is the one to which the parallel start relaxed. The gap depends on the order: in r²SCAN+rVV10 and on the same k-points, another state, with a net moment of 1.0 μB per formula unit, has a gap that is 0.10 eV narrower. The list leaves out further states, from −0.4 up."]}}